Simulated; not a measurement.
{"formula": "MgCd7O8", "space_group": "P3m1", "property": "dielectric response", "method": {"name": "r²SCAN perturbation theory, at 0 K", "program": "dft", "known_error": "In our tests against measurements, in r²SCAN, electronic permittivities of main-group and closed-shell compounds were typically 4% too high (65 crystals), and static ones under 20 were 4% off (85, mostly measured at room temperature)."}, "notes": ["In our tests on crystals that have gaps under 1.5 eV and no Pb or Bi, the electronic permittivity was up to 40% off.", "The indices and the reflectance, at normal incidence, hold well below the gap and above the vibrations, and the polarisability is by Clausius and Mossotti's relation. A single permittivity is a mean over directions, and the single index and the reflectance follow from the mean electronic permittivity. The principal indices are listed lowest first, and the birefringence is their spread.", "Tensors have x along a and y in the plane of a and b, and a Born tensor is that of the atom at its site's listed position, with a row for each direction of the field. An element's sites are numbered in the structure's order.", "The listed frequencies are harmonic, at Γ and transverse, with each degenerate set given once. Stability away from Γ wasn't calculated.", "The static permittivity is for a cell that keeps its shape, so it leaves out any part from a piezoelectric strain.", "The remaining notes are on the crystal's structure and ground state.", "The gap of an oxide of Zn, Cd, In or tetravalent Sn in r²SCAN is often half the real one."], "caution": "Some of these results are doubtful; see the notes after them.", "structure": {"cell": {"a": 7.184, "c": 5.597}, "sites": [["Mg", "1a", 0, 0, 0], ["Cd", "1b", "1/3", "2/3", 0.4919], ["Cd", "3d", 0.5026, 0.4974, 0.9916], ["Cd", "3d", 0.8376, 0.1624, 0.498], ["O", "1a", 0, 0, 0.3512], ["O", "1b", "1/3", "2/3", 0.8873], ["O", "3d", 0.5019, 0.4981, 0.3877], ["O", "3d", 0.8464, 0.1536, 0.8947]], "relaxed_in": "r²SCAN", "starting_structure": "a calculated one, made by putting other elements into a structure from the Materials Project or the Crystallography Open Database and relaxing it with the learned potential PET-OMat"}, "values": {"static_permittivity": 10.5, "electronic_permittivity": 5.64, "ionic_permittivity": 4.86, "refractive_index": 2.38, "principal_refractive_indices": [2.336, 2.396, 2.396], "birefringence": 0.06, "reflectance_below_the_gap": 0.166, "electronic_polarisability_Å3_per_formula_unit": 36.3, "static_permittivity_tensor": [[10.2, 0, 0], [0, 10.2, 0], [0, 0, 11.1]], "electronic_permittivity_tensor": [[5.74, 0, 0], [0, 5.74, 0], [0, 0, 5.46]], "born_charges_e": [{"site": "Mg", "mean": 1.87, "tensor": [[1.88, 0, 0], [0, 1.88, 0], [0, 0, 1.86]]}, {"site": "Cd1", "mean": 2.33, "tensor": [[2.37, 0, 0], [0, 2.37, 0], [0, 0, 2.24]]}, {"site": "Cd2", "mean": 2.29, "tensor": [[2.31, -0.05, -0.01], [-0.05, 2.25, 0.01], [0.01, 0, 2.31]]}, {"site": "Cd3", "mean": 2.29, "tensor": [[2.31, 0, -0.12], [0, 2.31, 0.07], [0.15, -0.08, 2.24]]}, {"site": "O1", "mean": -2.24, "tensor": [[-2.35, 0, 0], [0, -2.35, 0], [0, 0, -2.03]]}, {"site": "O2", "mean": -2.29, "tensor": [[-2.32, 0, 0], [0, -2.32, 0], [0, 0, -2.24]]}, {"site": "O3", "mean": -2.29, "tensor": [[-2.32, 0.03, 0], [0.03, -2.28, 0], [0.03, -0.02, -2.27]]}, {"site": "O4", "mean": -2.18, "tensor": [[-2.09, -0.11, 0.02], [-0.11, -2.22, -0.01], [0.08, -0.05, -2.22]]}], "infrared_active_frequencies_cm-1": [50, 62, 80, 85, 98, 113, 135, 159, 171, 176, 263, 265, 328, 353, 367, 384, 385, 398, 415, 437, 458, 477, 481, 491, 493, 513], "permittivity_that_each_adds": [0.02, 0.0, 0.0, 0.0, 0.02, 0.02, 0.04, 0.0, 0.01, 0.0, 0.55, 0.37, 1.13, 0.0, 1.66, 0.56, 0.07, 0.07, 0.05, 0.02, 0.07, 0.11, 0.0, 0.0, 0.02, 0.06], "other_optical_frequencies_cm-1": [44, 84, 370, 428], "highest_polar_longitudinal_frequency_cm-1": 532}, "ground_state": {"method": "r²SCAN", "program": "dft", "energy_above_hull_meV_per_atom": 89, "magnetic_order": "none"}, "notes_on_the_results": {"notes": ["The k-mesh may be coarse for the vibrations. It wasn't refined further, since a small error in their forces would change the static permittivity by under 4%.", "The least direct gap is only 0.51 eV in r²SCAN, whose gaps are usually too narrow, so the electronic permittivity and the figures that grow with it may be too large. In our tests r²SCAN's ε∞ was 7% above measurement in GaAs, but 29% in Cu₂O, whose band edge has d states.", "Of the 4.86 that the ions add to the mean permittivity, 1.66 comes from the vibration at 367 cm⁻¹ (kinetic energy 87% O), 1.13 from that at 328 cm⁻¹ (80% O and 10% Mg) and 0.56 from that at 384 cm⁻¹ (90% O). The lowest vibration that adds 0.1 or more is at 263 cm⁻¹ (38% Mg, 37% O and 25% Cd), and adds 0.55. The polar vibrations' mean frequency, weighted by what each adds and taken over inverse squares, is 327 cm⁻¹. That leaves out those under 135 cm⁻¹, which together add only 0.07.", "The lowest optical vibration's kinetic energy is 90% Cd, and the highest one's 73% O and 26% Mg."]}, "run_times": {"this_property": ["r²SCAN DFPT Γ-point phonons, permittivity and Born charges with their ground state (16 atoms, 189 k-points, further k-points of its own for the field's response): 3.7 min on 16 vCPUs (Intel Xeon)."]}}